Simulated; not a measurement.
{"formula": "C12H24CaCl2N6O7", "space_group": "C2", "property": "Seebeck coefficient against doping and temperature", "of": {"carriers": "electrons"}, "method": {"name": "Boltzmann equation at a constant relaxation time, on HSE06's bands with spin–orbit coupling, as our own script fitted them to its levels and r²SCAN's", "program": "The DFT code and BoltzTraP2 26.3.1", "known_error": "In our only tests with gaps over 1 eV in r²SCAN, on three oxides and TiCoSb, whose gaps reach 2.2 eV, it fell short of all 14 measured coefficients, typically by a third. Our checks add no k-points between the lines that a note describes, so a value can occasionally be off by several times what they show, above all where many bands cross near an edge, as in a supercell."}, "notes": ["Each mass is that of one parabolic band with as many electrons and the same conductivity or Seebeck coefficient.", "The values without an axis are for grains of all orientations side by side. In so low a symmetry the axes are the conductivity's principal ones, which are found anew at each doping and temperature.", "While one sign of carrier conducts, the coefficient depends on how the relaxation time changes with energy, and not on its length. The second set of values has scattering in proportion to the density of states, which in doped crystals missed measurements by more, nearly always falling short, and sometimes had the wrong sign.", "Doping only moves the Fermi level in the static crystal's bands, which is crude at 10²¹ per cm³. Phonon drag and polarons are left out, and whether the crystal can be so doped or so heated isn't calculated.", "The remaining notes are on the crystal's structure and ground state.", "The gap in r²SCAN+rVV10 is typically 20 to 30% too narrow, by our tests."], "caution": "Some of these results are doubtful; see the notes after them.", "structure": {"cell": {"a": 20.561, "b": 5.013, "c": 10.651, "beta": 115.81}, "sites": [["Ca", "2a", 0, 0.0121, 0], ["C", "4c", 0.0766, 0.517, 0.9199], ["C", "4c", 0.1001, 0.3854, 0.8168], ["C", "4c", 0.1806, 0.3201, 0.8939], ["C", "4c", 0.2122, 0.1959, 0.8061], ["C", "4c", 0.2255, 0.9084, 0.6684], ["C", "4c", 0.2278, 0.7715, 0.21], ["O", "2b", 0, 0.9851, 0.5], ["O", "4c", 0.064, 0.763, 0.9063], ["O", "4c", 0.0743, 0.3689, 0.0126], ["O", "4c", 0.0872, 0.9511, 0.2351], ["N", "4c", 0.0858, 0.5665, 0.6979], ["N", "4c", 0.1836, 0.9678, 0.7298], ["N", "4c", 0.2205, 0.5866, 0.2977], ["H", "4c", 0.0324, 0.1024, 0.4816], ["H", "4c", 0.0339, 0.6364, 0.6564], ["H", "4c", 0.0692, 0.2021, 0.7764], ["H", "4c", 0.0779, 0.8033, 0.2846], ["H", "4c", 0.0941, 0.1069, 0.2951], ["H", "4c", 0.0928, 0.4735, 0.6183], ["H", "4c", 0.1208, 0.7352, 0.7238], ["H", "4c", 0.1793, 0.5769, 0.3261], ["H", "4c", 0.1856, 0.1873, 0.9791], ["H", "4c", 0.1898, 0.9322, 0.1671], ["H", "4c", 0.2101, 0.5024, 0.9412], ["H", "4c", 0.2182, 0.7405, 0.6002], ["Cl", "4c", 0.0919, 0.4408, 0.4113]], "relaxed_in": "r²SCAN+rVV10", "starting_structure": "a measured one from the Crystallography Open Database"}, "values": {"net_doping_per_cm3": [1e+18, 1e+19, 1e+20, 1e+21], "seebeck_coefficient_microvolt_per_K": {"300 K": [-707, -509, -315, -134], "600 K": [-771, -573, -374, -176], "900 K": [-796, -598, -399, -199]}, "seebeck_coefficient_with_scattering_by_density_of_states_microvolt_per_K": {"300 K": [-613, -415, -224, -82], "600 K": [-728, -530, -333, -152], "900 K": [-782, -584, -386, -196]}, "seebeck_coefficient_by_axis_microvolt_per_K": {"best conducting": {"300 K": [-719, -521, -326, -139], "600 K": [-770, -572, -373, -172], "900 K": [-790, -592, -393, -191]}, "second": {"300 K": [-698, -500, -306, -130], "600 K": [-777, -579, -381, -186], "900 K": [-804, -606, -407, -208]}, "third": {"300 K": [-645, -447, -255, -97], "600 K": [-762, -563, -367, -186], "900 K": [-825, -626, -429, -240]}}, "conductivity_over_relaxation_time_1e18_per_ohm_m_s": {"300 K": [0.0083, 0.083, 0.81, 6.7], "600 K": [0.0055, 0.055, 0.55, 4.9], "900 K": [0.0042, 0.042, 0.42, 3.9]}, "conductivity_over_relaxation_time_by_axis_1e18_per_ohm_m_s": {"best conducting": {"300 K": [0.016, 0.16, 1.6, 14], "600 K": [0.011, 0.11, 1.1, 10], "900 K": [0.0086, 0.086, 0.85, 7.7]}, "second": {"300 K": [0.0062, 0.062, 0.6, 4.7], "600 K": [0.0041, 0.041, 0.4, 3.6], "900 K": [0.0033, 0.033, 0.32, 3.0]}, "third": {"300 K": [0.0022, 0.022, 0.2, 1.1], "600 K": [0.0011, 0.011, 0.11, 0.88], "900 K": [0.00088, 0.0088, 0.087, 0.8]}}, "fermi_level_above_the_conduction_band_bottom_eV": {"300 K": [-0.14, -0.08, -0.02, 0.05], "600 K": [-0.36, -0.24, -0.12, 0.01], "900 K": [-0.58, -0.41, -0.23, -0.04]}, "conductivity_mass_in_electron_masses": {"300 K": [3.4, 3.4, 3.5, 4.2], "600 K": [5.1, 5.1, 5.2, 5.8], "900 K": [6.6, 6.7, 6.7, 7.3]}, "seebeck_mass_in_electron_masses": {"300 K": [5.2, 5.3, 5.3, 5.2], "600 K": [4.3, 4.3, 4.3, 3.9], "900 K": [3.5, 3.5, 3.4, 3.2]}, "highest_power_factor_over_relaxation_time_1e10_W_per_m_K2_s": {"300 K": 13, "600 K": 15, "900 K": 15}, "doping_at_that_power_factor_per_cm3": {"300 K": 6e+20, "600 K": 8e+20, "900 K": 1e+21}, "seebeck_coefficient_at_that_power_factor_microvolt_per_K": {"300 K": -176, "600 K": -193, "900 K": -199}, "gap_of_these_bands_eV": 5.8}, "ground_state": {"method": "r²SCAN+rVV10", "program": "dft", "energy_above_hull_meV_per_atom": 126, "magnetic_order": "none"}, "notes_on_the_results": {"notes": ["The bands are r²SCAN's, corrected by a fit to HSE06's own levels at 48 k-points. Near the edges the fit misses a point that is left out of it by about 6 meV, on average.", "The bands have a gap of 5.80 eV, against a gap of 4.94 eV in r²SCAN with spin–orbit coupling.", "Within 0.3 eV of their bottom, the conduction bands have minima at Γ (one valley), at the zone-boundary point k = (0.5, 0.5, 0) (one valley, 0.05 eV higher), at the zone-boundary point k = (0.5, 0.5, 0) (one valley, 0.07 eV higher), at the zone-boundary point k = (0, 0, 0.5) (one valley, 0.09 eV higher) and further off at other points. Here k is in the reciprocal axes of the conventional cell. Valleys with a barrier of under 15 meV between them count as one. Where two bands cross, the interpolation can make the crossing look like a valley.", "The sums count the calculated bands' states within 1.2 eV of the band edges, with BoltzTraP2's limit on the Fermi function's argument (fd._FD_XMAX) set to 60. For the second set, our script finds the mean squared velocity at each energy in bins of 0.005 meV, on up to eight randomly shifted k-meshes.", "BoltzTraP2 interpolated the bands from 1,019 k-points that symmetry leaves distinct, and misses further points near the edges by about 1 meV. The crystal's lattice planes lie up to 9.6 Å apart, so each k-point near a band edge was put on a line of 16 across the zone, at right angles to those planes. As a check, the sums were repeated with lines of half as many, and with a Fourier series that is smoother from one line to the next, each time with other random shifts. That changes the given tables of Seebeck coefficients and conductivities by 2% or less, with a coefficient's size taken as at least 86 μV/K and at most 500.", "The highest power factor is sought among the dopings of 10¹⁷ to 10²¹ per cm³ that give the coefficient the carriers' own sign, and leave the Fermi level within 0.5 eV of the gap. At 900 K it is still rising at one of those limits."]}, "run_times": {"this_property": ["r²SCAN single point, 2 runs (52 atoms): 10 s (24 k-points) and 26 s (80 k-points) on 16 vCPUs (AMD EPYC).", "r²SCAN single point with band energies, 3 runs (52 atoms, 24 k-points): from 23 s (bands at 30 k-points) to 40 s (bands at 58 k-points) on 16 vCPUs (AMD EPYC), summing to 97 s.", "r²SCAN+SOC single point with band energies, 5 runs (52 atoms, 24 k-points): from 42 s (bands at 6 k-points) to 1.9 min (bands at 51 k-points) on 16 vCPUs (Intel Xeon), summing to 6.9 min.", "Gaussian-process model of a hybrid's correction to the bands, 4 runs: 1 to 2 s each on 4 vCPUs (AMD EPYC), summing to 7 s.", "HSE06+SOC single point with band energies, 4 runs (52 atoms, 10 k-points, light settings): from 2.4 min (bands at 12 k-points) to 4.7 min (bands at 9 k-points) on 32 vCPUs, summing to 13 min.", "r²SCAN+SOC single point with band energies, 11 runs (52 atoms, 24 k-points): from 92 s (bands at 82 k-points) to 7.8 min (bands at 83 k-points) on 16 vCPUs (Intel Xeon), summing to 39 min.", "BoltzTraP2, band interpolation and Boltzmann transport, 3 runs (52 atoms, 22 bands): from 13 s (519 irreducible k-points) to 27 s (1,019 irreducible k-points) on 4 vCPUs (AMD EPYC), summing to 57 s.", "BoltzTraP2, band interpolation and search for valleys (52 atoms, 22 bands, 120 irreducible k-points): 3 s on 4 vCPUs (AMD EPYC).", "Together these used 20 vCPU-hours."]}}